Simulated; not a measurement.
{"property": "capture of carriers at a defect's level", "host": "3C-SiC", "formula": "SiC", "space_group": "F-43m", "defect": "Ru on a site of Si", "symbol": "Ru_Si", "level": "(+1/0)", "series": ["Capture at the levels of Ru_Si in 3C-SiC", "Capture at the (+1/0) level of Ru_Si in 3C-SiC, alone and with a neighbouring defect", "Capture at the (+1/0) level of defects on a site of Si in 3C-SiC", "Capture at the (+1/0) level of Ru on a group-IV site, in several hosts"], "method": "Every value is calculated by DFT, and not measured, in our plane-wave PAW DFT code. Each is under its method's name: the screened hybrid HSE06; DD-r²SCAN, which is r²SCAN with a share of 1/ε∞ = 0.153 of unscreened exact exchange; the middle-range hybrid HISS; or plain r²SCAN, whose gap is too narrow. The cell has 216 sites, on r²SCAN's lattice, with a shifted 2×2×2 k-mesh and smooth cutoffs centred on 390 eV (HSE06 and HISS) and 450 eV (DD-r²SCAN and r²SCAN). Each charge's start came from a search of many sites, shapes and spins in r²SCAN and HSE06. HSE06 relaxed those starts. To find two states that a downhill path joins, one charge's structure is then given the other charge and relaxed. Each method relaxed both states at those spins, and followed each along the line through the minima, with closed shells kept unpolarised. Lower electronic states were searched for at both minima's structures, and not at the other points. The points take a looser SCF tolerance than the default, which moved a test's energy by under 0.2 meV. Where the carrier leaves its orbital on the defect, the difference of the two curves is extended as a straight line. Levels have Kumagai and Oba's correction (Phys. Rev. B 89, 195205), and count from that method's own band edges. The ions beyond the cell are added, as a second vibration that a point charge displaces, to the relaxation energies, Huang–Rhys factors, light, barriers and cross-sections. Cross-sections follow Alkauskas, Yan and Van de Walle (Phys. Rev. B 90, 075202), on each method's anharmonic curves. All take HSE06's electron–phonon coupling with the bands within 26 meV of the edge, uncorrected for the cell's charge, and a point charge's Sommerfeld factor at HSE06's harmonic mean mass. That analysis is by our own code. There is no spin–orbit coupling, dispersion term, vibrational entropy or narrowing of the gap by vibrations.", "lab_check": {"result": "This kind missed most of the marks that were set before it was compared with measurements. Only its levels passed. The figures are HSE06's, mostly for Si, Ge and GaN, and no gate oxide or silicon nitride was checked.", "levels": "Passed in HSE06 and DD-r²SCAN, and missed in the other two. 55 of 57 were found, and missed by 0.13 eV on average (10% of the gap), and by up to 0.67. DD-r²SCAN's missed by 0.13, HISS's by 0.18 and r²SCAN's by 0.28. Differences within a host missed by 0.14 eV, which is 90% of their mean size, though those over 0.2 eV had the right sign in 93% of pairs. The only three in oxides (Ga₂O₃ and ZnO) were all about 0.4 eV too shallow (34 to 71% of their depth). HSE06's gaps of GaN and AlN are 8% too narrow, and the other hybrids' 5 to 16% too wide. Oxides' gaps may be further off.", "relaxation_energies": "Missed. 20 were too large by 0.17 eV on average (53% of the measured mean), as an offset and not a factor, and the other hybrids' were larger still. In GaN about 0.07 eV of that comes from how the measured ones are defined. Changes within a host were good to 28%, and those over 0.1 eV had the right sign in 96% of pairs. Ten phonon energies were 37% too low, largely as they leave out the ions beyond the cell.", "light": "Missed. All 16 energies were too low, by 0.45 eV on average (17%; DD-r²SCAN's missed by 12% and HISS's by 11%) and by up to 1.3 in ZnO, though changes over 0.2 eV within a host all had the right sign. Ten widths in GaN were within 11% on average, but their order was unreliable.", "cross_sections": "Missed badly. 30 of 44 got a value. The 16 that release under three times their relaxation energy were off by a median factor of 10, and by up to 10⁵. The other 14 were off by a median factor of about 6,000, and by up to 10¹⁰ or more, nearly all too low, as were all 7 at attractive centres.", "barriers": "Missed. The cross-sections' own had a value for only 11, which missed by 0.02 eV on average, or as much as their size. Of the 16 classical barriers on the curves, 8 were under 0.1 eV, and the rest were 0.12 to 2.3 eV. So a high barrier or a small cross-section here doesn't show that the real capture is slow."}, "known_error": "A random sample, of 69 levels of 25 defects, was repeated in HSE06 in a cell about twice as large, at one k-point. In gaps over 2 eV the levels moved by 0.3% of the gap on average, the relaxation energies by 1.5% of their mean and the barriers by 5% of theirs. In narrower gaps those were 1.3%, 7% and 27%, the last mostly in a few cases. Cross-sections typically moved under twofold, but at worst by over 10⁵ (in Ge). By the later, fuller set of those repeats, about one in nine distances between the minima, and one in seven Huang–Rhys factors, moved by 10% or more. Searching 26 crossings in all coordinates changed their barriers by about 20% of their mean, and lowered 5 by over 0.1 eV. In a small cell, VASP's HSE06 repeated 172 sums of the two relaxation energies to 0.3% of their mean in the wider gaps, and to 0.5% in the narrower. In one more it ended in another electronic state, and was 55% higher. A barrier that rests on an extended curve is rough. Searching 47 defects again, with three times the random moves, found a state that was over 0.1 eV lower at 5 of their 154 stable charges (3%), all in oxides.", "definitions": "Q is the mass-weighted distance along the straight line from the higher charge's minimum (x = 0) to the lower's (x = 1). A charge's relaxation energy is its energy at the other's structure above its own minimum. Its phonon energy is from the cell's curvature along Q about that minimum, and its Huang–Rhys factor counts the phonons in its relaxation. A barrier on the curves is the least classical energy at which the two states meet, with the carrier at its band's edge. Tunnelling or a crossing off the line can make a real activation energy far lower, and a repulsive centre's field adds to it. Marcus's is (released − λ)²/4λ, for the mean relaxation energy λ, where the two are within twofold. A capture is inverted if it releases more than the final charge's relaxation energy. Light's energies are vertical ones, between the level and that band's edge. They're given where they lie in the gap and both charges keep the carrier on the defect, and don't show that it glows. A width is at half height, for a Gaussian. It takes one vibration along the line for all those in the cell, and so is narrower than they would give wherever soft and stiff ones both take part. A cross-section is for direct capture by many phonons alone, into one final structure, and is the coefficient over √(3kT/m), with the density-of-states mass. It leaves out capture through excited or hydrogen-like states, other vibrations, Auger capture and light, so a real one can be far larger. The carrier is taken to be in its band, though many oxides trap holes by themselves. A host's atom between the sites, with an empty site beside it, has sometimes just swung aside by about 1 Å, with its bonds whole. A small v is a vacancy.", "band_gap_eV": {"HSE06": 2.23, "DD-r²SCAN": 2.6, "HISS": 2.75, "r²SCAN": 1.72}, "level_above_valence_band_eV": {"HSE06": 0.8, "DD-r²SCAN": 0.97, "HISS": 0.98, "r²SCAN": 0.55}, "distance_between_the_minima_u½Å": {"HSE06": 0.48, "DD-r²SCAN": 0.48, "HISS": 0.49, "r²SCAN": 0.45}, "longest_move_of_an_atom_Å": {"HSE06": 0.03, "DD-r²SCAN": 0.03, "HISS": 0.03, "r²SCAN": 0.03}, "part_of_each_relaxation_energy_from_ions_beyond_the_cell_eV": 0.08, "states": [{"charge": 1, "net_spin_μB": 1, "structure_in_HSE06": "One Ru lies on a 4-fold site of Si, with 4 C at 1.96 Å.", "relaxation_energy_eV": {"HSE06": 0.23, "DD-r²SCAN": 0.23, "HISS": 0.25, "r²SCAN": 0.21}, "phonon_energy_meV": {"HSE06": 73, "DD-r²SCAN": 73, "HISS": 75, "r²SCAN": 72}, "Huang_Rhys_factor": {"HSE06": 2.7, "DD-r²SCAN": 2.7, "HISS": 2.9, "r²SCAN": 2.4}}, {"charge": 0, "net_spin_μB": 0, "structure_in_HSE06": "One Ru lies on a 4-fold site of Si, with 4 C at 1.98 Å.", "relaxation_energy_eV": {"HSE06": 0.23, "DD-r²SCAN": 0.23, "HISS": 0.25, "r²SCAN": 0.21}, "phonon_energy_meV": {"HSE06": 75, "DD-r²SCAN": 75, "HISS": 77, "r²SCAN": 74}, "Huang_Rhys_factor": {"HSE06": 2.7, "DD-r²SCAN": 2.7, "HISS": 2.9, "r²SCAN": 2.5}}], "electron_capture": {"reaction": "Ru_Si(+1) + e⁻ → Ru_Si(0)", "centre": "attractive", "energy_released_eV": {"HSE06": 1.43, "DD-r²SCAN": 1.63, "HISS": 1.77, "r²SCAN": 1.17}, "Marcus's_barrier_eV": {"HSE06": 1.56, "DD-r²SCAN": 2.12, "HISS": 2.33, "r²SCAN": 1.09}, "emitted_light_eV": {"HSE06": 1.2, "DD-r²SCAN": 1.4, "HISS": 1.52, "r²SCAN": 0.96}, "its_width_at_0_K_eV": {"HSE06": 0.34, "DD-r²SCAN": 0.34, "HISS": 0.36, "r²SCAN": 0.33}, "absorbed_light_that_frees_the_carrier_eV": {"HSE06": 1.66, "DD-r²SCAN": 1.86, "HISS": 2.02, "r²SCAN": 1.38}, "doubts_on_the_cross_section": "In HSE06 the capture releases over three times its relaxation energy, where one vibration gives far too little, and other routes usually take over. The coupling along the line is very weak, as it is where symmetry forbids it, so other vibrations, or a band just past the edge, may carry the capture. The coupling is that of one of several orbitals of nearly the same energy, so the carrier's own may differ. An attractive centre often captures much faster through its hydrogen-like states.", "direct_multiphonon_cross_section_at_300_K_cm²": {"HSE06": "under 1e-24", "DD-r²SCAN": "under 1e-24", "HISS": "under 1e-24", "r²SCAN": "under 1e-24"}, "in_HSE06": {"coupling_eV_per_u½Å": 0.0, "coupling_taken_at": "Ru_Si(0)", "Sommerfeld_factor_at_300_K": 8.8}}, "hole_capture": {"reaction": "Ru_Si(0) + h⁺ → Ru_Si(+1)", "centre": "neutral", "energy_released_eV": {"HSE06": 0.8, "DD-r²SCAN": 0.97, "HISS": 0.98, "r²SCAN": 0.55}, "barrier_rests_on_an_extended_curve_in": "HISS", "Marcus's_barrier_eV": {"HSE06": 0.35, "DD-r²SCAN": 0.59, "HISS": 0.54, "r²SCAN": 0.14}, "emitted_light_eV": {"HSE06": 0.57, "DD-r²SCAN": 0.74, "HISS": 0.74, "r²SCAN": 0.34}, "its_width_at_0_K_eV": {"HSE06": 0.34, "DD-r²SCAN": 0.34, "HISS": 0.35}, "absorbed_light_that_frees_the_carrier_eV": {"HSE06": 1.03, "DD-r²SCAN": 1.2, "HISS": 1.23, "r²SCAN": 0.76}, "doubts_on_the_cross_section": "In HSE06 the capture releases over three times its relaxation energy, where one vibration gives far too little, and other routes usually take over. The coupling along the line is very weak, as it is where symmetry forbids it, so other vibrations, or a band just past the edge, may carry the capture.", "direct_multiphonon_cross_section_at_300_K_cm²": {"HSE06": 3.1e-23, "DD-r²SCAN": 3.2e-24, "HISS": 4.6e-24, "r²SCAN": 2.8e-22}, "its_range_among_the_hybrids_in_decades": 1.0, "in_HSE06": {"coupling_eV_per_u½Å": 0.0, "coupling_taken_at": "Ru_Si(+1)", "Sommerfeld_factor_at_300_K": 1.0, "coefficient_at_300_K_cm³_per_s": 2.7e-16, "cross_section_cm²": {"150 K": 3.8e-23, "450 K": 3.4e-23}, "its_activation_energy_near_300_K_eV": 0.0}}, "agreement_between_methods": {"the_level_lies": {"in the gap's lower half": "HSE06, DD-r²SCAN, HISS and r²SCAN"}, "the_lower_barrier_on_the_curves_is": {"the hole's": "HSE06, DD-r²SCAN, HISS and r²SCAN"}, "the_electron's_capture_is": {"inverted": "HSE06, DD-r²SCAN, HISS and r²SCAN"}, "the_hole's_capture_is": {"inverted": "HSE06, DD-r²SCAN, HISS and r²SCAN"}, "range_of_λ_among_the_hybrids_as_percent_of_its_mean": 8}, "atoms_in_HSE06": {"orbital_that_takes_the_carrier": "By Löwdin's projections at x = 0.5 and one k-point, which can make like atoms differ, it has 68% on Ru1 (mostly d), and 1% on the half of the atoms that is furthest from the defect.", "bonds_and_near_distances_that_change_most_Å_from_+1_to_0": ["Si4–C4 1.917 → 1.880", "C3–Si3 1.917 → 1.880", "C2–Si2 1.917 → 1.880", "C1–Si1 1.917 → 1.880", "C3–Ru1 1.956 → 1.979", "C1–Ru1 1.956 → 1.979"], "columns": "atom | place at x = 0, in Å from the defect's middle | move to x = 1, in Å | moments at x = 0 and 1, in μB | Bader charges likewise", "nearest_atoms": ["Ru1 | 0.00 0.00 0.00 | 0.00 0.00 0.00 | 0.69 0.00 | 0.89 0.76", "C1 | -1.15 1.12 -1.12 | 0.00 0.02 -0.02 | 0.02 0.00 | -2.21 -2.32", "C2 | 1.15 -1.12 -1.12 | 0.00 -0.02 -0.02 | 0.02 0.00 | -2.21 -2.32", "C3 | -1.15 -1.12 1.12 | 0.00 -0.02 0.02 | 0.02 0.00 | -2.21 -2.32", "C4 | 1.15 1.12 1.12 | 0.00 0.02 0.02 | 0.02 0.00 | -2.21 -2.32", "Si1 | 0.02 2.20 -2.20 | -0.01 0.00 0.00 | 0.02 0.00 | 2.84 2.84", "Si2 | -0.02 -2.20 -2.20 | 0.01 0.00 0.00 | 0.02 0.00 | 2.84 2.84", "Si3 | 0.02 -2.20 2.20 | -0.01 0.00 0.00 | 0.02 0.00 | 2.84 2.84", "Si4 | -0.02 2.20 2.20 | 0.01 0.00 0.00 | 0.02 0.00 | 2.84 2.84"]}, "curves_in_HSE06": {"columns": "x | Q in u½Å | the cell's energy in eV above its own minimum, of Ru_Si(+1) | of Ru_Si(0). Brackets mark a point that the curve leaves out, as one charge's electrons are changing their state there or before it, and a dash one that wasn't obtained.", "points": ["-4.29 | -2.05 | 2.595 | 3.984", "-3.13 | -1.50 | 1.396 | 2.469", "-2.04 | -0.97 | 0.596 | 1.355", "-0.98 | -0.47 | 0.138 | 0.583", "0.00 | 0.00 | 0.000 | 0.152", "0.25 | 0.12 | 0.009 | 0.086", "0.50 | 0.24 | 0.037 | 0.038", "0.75 | 0.36 | 0.083 | 0.010", "1.00 | 0.48 | 0.148 | 0.000", "1.96 | 0.93 | 0.571 | 0.143", "2.95 | 1.41 | 1.314 | 0.606", "3.95 | 1.89 | (2.253) | 1.406", "4.99 | 2.38 | – | 2.607"]}, "host_crystal": {"primitive_cell_Å": ["2.1783 -2.1783 0.0000", "-2.1783 0.0000 -2.1783", "2.1783 2.1783 0.0000"], "supercell_matrix": [[-3, 0, 3], [-3, 0, -3], [-3, -6, -3]], "nearest_image_Å": 13.1, "means_over_directions_in_r²SCAN": {"optical_permittivity": 6.55, "static_permittivity": 9.86, "mean_longitudinal_optical_phonon_meV": 121}, "masses_of_one_band_and_valley_in_HSE06": {"electron": {"density_of_states": 0.32, "harmonic_mean": 0.28}, "hole": {"density_of_states": 1.7, "harmonic_mean": 0.46}}}, "run_times": ["HSE06 relaxation and search for lower electronic states in our DFT code, 3 runs (216 atoms): 32 to 47 s each on one H100.", "HSE06 in our DFT code: both charges' relaxations, the points of both curves, and the searches for lower electronic states (216 atoms): 314 s on one H100.", "HSE06 relaxation of the perfect supercell, and band edges in the primitive cell, in our DFT code (216 atoms): 14 s on one H200.", "HSE06 electron–phonon couplings with the band edges in our DFT code (216 atoms): 194 s on one H100.", "DD-r²SCAN in our DFT code: both charges' relaxations, the points of both curves, and the searches for lower electronic states (216 atoms): 410 s on one H100.", "DD-r²SCAN relaxation of the perfect supercell, and band edges in the primitive cell, in our DFT code (216 atoms): 15 s on one H100.", "HISS in our DFT code: both charges' relaxations, the points of both curves, and the searches for lower electronic states (216 atoms): 417 s on one H100.", "HISS relaxation of the perfect supercell, and band edges in the primitive cell, in our DFT code (216 atoms): 27 s on one H200.", "r²SCAN in our DFT code: both charges' relaxations, the points of both curves, and the searches for lower electronic states (216 atoms): 1,670 s on 32 vCPUs (AMD EPYC 9755).", "r²SCAN relaxation of the perfect supercell, and band edges in the primitive cell, in our DFT code (216 atoms): 50 s on 32 vCPUs (AMD EPYC 9755)."]}